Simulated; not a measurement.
{"series": "Guests making the same hops into vacancies of amorphous Ta₇₅Si₂₅: hop 3, between sites of Ta", "what_changes": "the guest", "about": "These values are gathered from the members' own records, and the series may have further members that aren't given here. A pair of members is compared in the methods that have both. The methods disagree on it if two put it in opposite orders, each by more than any stated margin, and it's otherwise too close to tell if one is within that margin. Signs are counted likewise. A percentage is null where the mean size is within the margin. Agreement between methods doesn't show that they're right.", "quantities": [{"quantity": "the energy of putting the guest on that site, against both elements, in eV", "methods_and_checks": ["Plane-wave PAW DFT, on paths that a learned potential proposed, in cells of 100 to 120 atoms that learned potentials quenched. The other methods are single points on them, and PBEsol's and RPBE's are scaled to their own volumes. This sort of host hasn't been checked. In metallic glasses, changes between guests in the main method's mean activation over the host's own atom missed those in measured activation energies of diffusion by 105% of their size. Sites differ, and one guest's barriers in one host scatter by a median 60% of their mean."], "members": [{"member": "Li", "r²SCAN": 0.78, "PBEsol": 0.74, "RPBE": 0.72}, {"member": "Be", "r²SCAN": -0.26, "PBEsol": -0.24, "RPBE": -0.23}, {"member": "B", "r²SCAN": -0.07, "PBEsol": -0.14, "RPBE": -0.02}, {"member": "Na", "r²SCAN": 3.29, "PBEsol": 3.28, "RPBE": 3.31}, {"member": "Mg", "r²SCAN": 1.13, "PBEsol": 1.14, "RPBE": 1.13}, {"member": "Al", "r²SCAN": -0.48, "PBEsol": -0.39, "RPBE": -0.38}, {"member": "Si", "r²SCAN": -0.95, "PBEsol": -1.1, "RPBE": -0.85}, {"member": "P", "r²SCAN": -1.28, "PBEsol": -1.45, "RPBE": -1.17}, {"member": "K", "r²SCAN": 6.47, "PBEsol": 6.07, "RPBE": 6.55}, {"member": "Ti", "r²SCAN": -0.27, "PBEsol": -0.33, "RPBE": -0.25}, {"member": "Cr"}, {"member": "Mn"}, {"member": "Fe"}, {"member": "Co"}, {"member": "Ni"}, {"member": "Cu", "r²SCAN": -0.06, "PBEsol": -0.1, "RPBE": -0.02}, {"member": "Zn", "r²SCAN": -0.02, "PBEsol": -0.02, "RPBE": 0.12}, {"member": "Ga", "r²SCAN": -0.42, "PBEsol": -0.44, "RPBE": -0.24}, {"member": "Ge", "r²SCAN": -0.37, "PBEsol": -0.54, "RPBE": -0.24}, {"member": "Y", "r²SCAN": 2.37, "PBEsol": 2.04, "RPBE": 2.23}, {"member": "Zr", "r²SCAN": 0.66, "PBEsol": 0.51, "RPBE": 0.59}, {"member": "Nb", "r²SCAN": 0.0, "PBEsol": -0.02, "RPBE": -0.02}, {"member": "Mo", "r²SCAN": -0.32, "PBEsol": -0.31, "RPBE": -0.32}, {"member": "Ru", "r²SCAN": -1.21, "PBEsol": -1.07, "RPBE": -1.1}, {"member": "Rh", "r²SCAN": -1.38, "PBEsol": -1.31, "RPBE": -1.28}, {"member": "Pd", "r²SCAN": -0.65, "PBEsol": -0.77, "RPBE": -0.63}, {"member": "Ag", "r²SCAN": 1.07, "PBEsol": 0.84, "RPBE": 1.06}, {"member": "In", "r²SCAN": 0.98, "PBEsol": 0.97, "RPBE": 1.23}, {"member": "Sn", "r²SCAN": 0.69, "PBEsol": 0.65, "RPBE": 0.85}, {"member": "Sb", "r²SCAN": 0.8, "PBEsol": 0.63, "RPBE": 0.91}, {"member": "La", "r²SCAN": 3.15, "PBEsol": 2.66, "RPBE": 3.06}, {"member": "Hf", "r²SCAN": 0.5, "PBEsol": 0.41, "RPBE": 0.51}, {"member": "W", "r²SCAN": -0.1, "PBEsol": -0.09, "RPBE": -0.11}, {"member": "Re", "r²SCAN": -0.89, "PBEsol": -0.72, "RPBE": -0.77}, {"member": "Ir", "r²SCAN": -1.74, "PBEsol": -1.56, "RPBE": -1.58}, {"member": "Pt", "r²SCAN": -1.53, "PBEsol": -1.48, "RPBE": -1.4}, {"member": "Au", "r²SCAN": 0.03, "PBEsol": -0.11, "RPBE": 0.08}, {"member": "Bi", "r²SCAN": 2.32, "PBEsol": 2.06, "RPBE": 2.37}]}, {"quantity": "the guest's binding to the vacancy, positive where they attract, in eV", "methods_and_checks": ["Plane-wave PAW DFT, on paths that a learned potential proposed, in cells of 100 to 120 atoms that learned potentials quenched. The other methods are single points on them, and PBEsol's and RPBE's are scaled to their own volumes. This sort of host hasn't been checked. In metallic glasses, changes between guests in the main method's mean activation over the host's own atom missed those in measured activation energies of diffusion by 105% of their size. Sites differ, and one guest's barriers in one host scatter by a median 60% of their mean."], "members": [{"member": "Li", "note": "The pair falls from its start with hardly any barrier, so that is no resting place."}, {"member": "Be", "r²SCAN": -0.02, "PBEsol": -0.02, "RPBE": 0.01}, {"member": "B", "note": "Its record lists a doubt.", "r²SCAN": 0.53, "PBEsol": 0.45, "RPBE": 0.54}, {"member": "Na", "note": "The guest's places with and without the vacancy are 2.7 Å apart, so the difference between two sites would count as binding."}, {"member": "Mg", "note": "The guest's places with and without the vacancy are 2.7 Å apart, so the difference between two sites would count as binding."}, {"member": "Al", "note": "The pair falls from its start with hardly any barrier, so that is no resting place."}, {"member": "Si", "note": "Beside the vacancy the guest led to an arrangement that is lower for the host's own atom too, and that gain would count as binding."}, {"member": "P", "note": "The guest's places with and without the vacancy are 1.5 Å apart, so the difference between two sites might count as binding."}, {"member": "K", "note": "The guest's places with and without the vacancy are 2.0 Å apart, so the difference between two sites would count as binding."}, {"member": "Ti", "note": "The pair falls from its start with hardly any barrier, so that is no resting place."}, {"member": "Cr"}, {"member": "Mn"}, {"member": "Fe"}, {"member": "Co"}, {"member": "Ni"}, {"member": "Cu", "r²SCAN": 0.22, "PBEsol": 0.2, "RPBE": 0.25}, {"member": "Zn", "r²SCAN": 0.24, "PBEsol": 0.24, "RPBE": 0.28}, {"member": "Ga", "note": "The pair falls from its start with hardly any barrier, so that is no resting place."}, {"member": "Ge", "note": "The pair falls from its start with hardly any barrier, so that is no resting place."}, {"member": "Y", "note": "The guest's places with and without the vacancy are 2.7 Å apart, so the difference between two sites would count as binding."}, {"member": "Zr", "note": "The guest's places with and without the vacancy are 2.8 Å apart, so the difference between two sites would count as binding."}, {"member": "Nb", "r²SCAN": 0.09, "PBEsol": 0.07, "RPBE": 0.07}, {"member": "Mo", "r²SCAN": 0.07, "PBEsol": 0.04, "RPBE": 0.07}, {"member": "Ru", "r²SCAN": 0.1, "PBEsol": 0.08, "RPBE": 0.12}, {"member": "Rh", "r²SCAN": 0.18, "PBEsol": 0.17, "RPBE": 0.22}, {"member": "Pd", "r²SCAN": 0.35, "PBEsol": 0.33, "RPBE": 0.37}, {"member": "Ag", "r²SCAN": 0.49, "PBEsol": 0.45, "RPBE": 0.51}, {"member": "In", "note": "The guest's places with and without the vacancy are 2.6 Å apart, so the difference between two sites would count as binding."}, {"member": "Sn", "note": "The guest's places with and without the vacancy are 2.6 Å apart, so the difference between two sites would count as binding."}, {"member": "Sb", "note": "The guest's places with and without the vacancy are 2.4 Å apart, so the difference between two sites would count as binding."}, {"member": "La", "note": "The guest's places with and without the vacancy are 2.6 Å apart, so the difference between two sites would count as binding."}, {"member": "Hf", "note": "The guest's places with and without the vacancy are 2.8 Å apart, so the difference between two sites would count as binding."}, {"member": "W", "r²SCAN": 0.03, "PBEsol": 0.0, "RPBE": 0.03}, {"member": "Re", "r²SCAN": 0.07, "PBEsol": 0.04, "RPBE": 0.08}, {"member": "Ir", "r²SCAN": 0.17, "PBEsol": 0.15, "RPBE": 0.2}, {"member": "Pt", "r²SCAN": 0.35, "PBEsol": 0.33, "RPBE": 0.38}, {"member": "Au", "r²SCAN": 0.56, "PBEsol": 0.51, "RPBE": 0.56}, {"member": "Bi", "note": "The guest's places with and without the vacancy are 2.5 Å apart, so the difference between two sites would count as binding."}]}, {"quantity": "the hop's barrier, in eV", "methods_and_checks": ["Plane-wave PAW DFT, on paths that a learned potential proposed, in cells of 100 to 120 atoms that learned potentials quenched. The other methods are single points on them, and PBEsol's and RPBE's are scaled to their own volumes. This sort of host hasn't been checked. In metallic glasses, changes between guests in the main method's mean activation over the host's own atom missed those in measured activation energies of diffusion by 105% of their size. Sites differ, and one guest's barriers in one host scatter by a median 60% of their mean."], "members": [{"member": "Li", "note": "The guest hardly rests at its start, as its path rises by under 0.05 eV, on the band or in the single points."}, {"member": "Be", "r²SCAN": 0.52, "PBEsol": 0.42, "RPBE": 0.44}, {"member": "B", "note": "Its record lists a doubt.", "r²SCAN": 1.0, "PBEsol": 0.87, "RPBE": 0.87}, {"member": "Na", "note": "From both sites the guest relaxed to within 1 Å of one place, so it makes no hop between them."}, {"member": "Mg", "note": "From both sites the guest relaxed to within 1 Å of one place, so it makes no hop between them."}, {"member": "Al", "note": "The guest hardly rests at its start, as its path rises by under 0.05 eV, on the band or in the single points."}, {"member": "Si", "r²SCAN": 0.12, "PBEsol": 0.02, "RPBE": 0.03}, {"member": "P", "note": "The guest hardly rests at its start, as its path rises by under 0.05 eV, on the band or in the single points."}, {"member": "K", "note": "From both sites the guest relaxed to within 1 Å of one place, so it makes no hop between them."}, {"member": "Ti", "note": "The guest hardly rests at its start, as its path rises by under 0.05 eV, on the band or in the single points."}, {"member": "Cr"}, {"member": "Mn"}, {"member": "Fe"}, {"member": "Co"}, {"member": "Ni"}, {"member": "Cu", "r²SCAN": 0.67, "PBEsol": 0.6, "RPBE": 0.55}, {"member": "Zn", "r²SCAN": 0.29, "PBEsol": 0.22, "RPBE": 0.19}, {"member": "Ga", "note": "The guest hardly rests at its start, as its path rises by under 0.05 eV, on the band or in the single points."}, {"member": "Ge", "note": "The guest hardly rests at its start, as its path rises by under 0.05 eV, on the band or in the single points."}, {"member": "Y", "note": "From both sites the guest relaxed to within 1 Å of one place, so it makes no hop between them."}, {"member": "Zr", "note": "From both sites the guest relaxed to within 1 Å of one place, so it makes no hop between them."}, {"member": "Nb", "r²SCAN": 0.31, "PBEsol": 0.25, "RPBE": 0.32}, {"member": "Mo", "r²SCAN": 0.75, "PBEsol": 0.56, "RPBE": 0.71}, {"member": "Ru", "r²SCAN": 1.36, "PBEsol": 1.15, "RPBE": 1.22}, {"member": "Rh", "r²SCAN": 1.14, "PBEsol": 1.02, "RPBE": 1.02}, {"member": "Pd", "r²SCAN": 0.8, "PBEsol": 0.76, "RPBE": 0.71}, {"member": "Ag", "r²SCAN": 0.43, "PBEsol": 0.42, "RPBE": 0.35}, {"member": "In", "note": "From both sites the guest relaxed to within 1 Å of one place, so it makes no hop between them."}, {"member": "Sn", "note": "From both sites the guest relaxed to within 1 Å of one place, so it makes no hop between them."}, {"member": "Sb", "note": "From both sites the guest relaxed to within 1 Å of one place, so it makes no hop between them."}, {"member": "La", "note": "From both sites the guest relaxed to within 1 Å of one place, so it makes no hop between them."}, {"member": "Hf", "note": "From both sites the guest relaxed to within 1 Å of one place, so it makes no hop between them."}, {"member": "Ta", "r²SCAN": 0.41, "PBEsol": 0.32, "RPBE": 0.41}, {"member": "W", "r²SCAN": 0.99, "PBEsol": 0.75, "RPBE": 0.93}, {"member": "Re", "r²SCAN": 1.61, "PBEsol": 1.31, "RPBE": 1.46}, {"member": "Ir", "r²SCAN": 1.59, "PBEsol": 1.39, "RPBE": 1.43}, {"member": "Pt", "r²SCAN": 1.22, "PBEsol": 1.11, "RPBE": 1.09}, {"member": "Au", "r²SCAN": 0.76, "PBEsol": 0.71, "RPBE": 0.64}, {"member": "Bi", "note": "From both sites the guest relaxed to within 1 Å of one place, so it makes no hop between them."}]}, {"quantity": "the energy of forming the vacancy beside the guest and making the hop, over that for the host's own atom, in eV", "methods_and_checks": ["Plane-wave PAW DFT, on paths that a learned potential proposed, in cells of 100 to 120 atoms that learned potentials quenched. The other methods are single points on them, and PBEsol's and RPBE's are scaled to their own volumes. This sort of host hasn't been checked. In metallic glasses, changes between guests in the main method's mean activation over the host's own atom missed those in measured activation energies of diffusion by 105% of their size. Sites differ, and one guest's barriers in one host scatter by a median 60% of their mean."], "members": [{"member": "Li", "note": "The guest hardly rests at its start, as its path rises by under 0.05 eV, on the band or in the single points."}, {"member": "Be", "r²SCAN": 0.13, "PBEsol": 0.11, "RPBE": 0.02}, {"member": "B", "note": "Its record lists a doubt.", "r²SCAN": 0.05, "PBEsol": 0.1, "RPBE": -0.08}, {"member": "Na", "note": "From both sites the guest relaxed to within 1 Å of one place, so it makes no hop between them."}, {"member": "Mg", "note": "From both sites the guest relaxed to within 1 Å of one place, so it makes no hop between them."}, {"member": "Al", "note": "The guest hardly rests at its start, as its path rises by under 0.05 eV, on the band or in the single points."}, {"member": "Si", "note": "Beside the vacancy the guest led to an arrangement that is lower for the host's own atom too, and that gain would count as binding."}, {"member": "P", "note": "The guest hardly rests at its start, as its path rises by under 0.05 eV, on the band or in the single points."}, {"member": "K", "note": "From both sites the guest relaxed to within 1 Å of one place, so it makes no hop between them."}, {"member": "Ti", "note": "The guest hardly rests at its start, as its path rises by under 0.05 eV, on the band or in the single points."}, {"member": "Cr"}, {"member": "Mn"}, {"member": "Fe"}, {"member": "Co"}, {"member": "Ni"}, {"member": "Cu", "r²SCAN": 0.04, "PBEsol": 0.07, "RPBE": -0.11}, {"member": "Zn", "r²SCAN": -0.36, "PBEsol": -0.34, "RPBE": -0.5}, {"member": "Ga", "note": "The guest hardly rests at its start, as its path rises by under 0.05 eV, on the band or in the single points."}, {"member": "Ge", "note": "The guest hardly rests at its start, as its path rises by under 0.05 eV, on the band or in the single points."}, {"member": "Y", "note": "From both sites the guest relaxed to within 1 Å of one place, so it makes no hop between them."}, {"member": "Zr", "note": "From both sites the guest relaxed to within 1 Å of one place, so it makes no hop between them."}, {"member": "Nb", "r²SCAN": -0.19, "PBEsol": -0.14, "RPBE": -0.15}, {"member": "Mo", "r²SCAN": 0.27, "PBEsol": 0.2, "RPBE": 0.23}, {"member": "Ru", "r²SCAN": 0.85, "PBEsol": 0.75, "RPBE": 0.68}, {"member": "Rh", "r²SCAN": 0.55, "PBEsol": 0.52, "RPBE": 0.4}, {"member": "Pd", "r²SCAN": 0.04, "PBEsol": 0.11, "RPBE": -0.07}, {"member": "Ag", "r²SCAN": -0.47, "PBEsol": -0.36, "RPBE": -0.57}, {"member": "In", "note": "From both sites the guest relaxed to within 1 Å of one place, so it makes no hop between them."}, {"member": "Sn", "note": "From both sites the guest relaxed to within 1 Å of one place, so it makes no hop between them."}, {"member": "Sb", "note": "From both sites the guest relaxed to within 1 Å of one place, so it makes no hop between them."}, {"member": "La", "note": "From both sites the guest relaxed to within 1 Å of one place, so it makes no hop between them."}, {"member": "Hf", "note": "From both sites the guest relaxed to within 1 Å of one place, so it makes no hop between them."}, {"member": "W", "r²SCAN": 0.56, "PBEsol": 0.42, "RPBE": 0.49}, {"member": "Re", "r²SCAN": 1.13, "PBEsol": 0.95, "RPBE": 0.97}, {"member": "Ir", "r²SCAN": 1.01, "PBEsol": 0.92, "RPBE": 0.82}, {"member": "Pt", "r²SCAN": 0.46, "PBEsol": 0.46, "RPBE": 0.3}, {"member": "Au", "r²SCAN": -0.21, "PBEsol": -0.13, "RPBE": -0.33}, {"member": "Bi", "note": "From both sites the guest relaxed to within 1 Å of one place, so it makes no hop between them."}]}]}